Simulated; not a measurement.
{"film": "amorphous In–Ga–Zn oxide (In:Ga:Zn = 5:1:6)", "defect": "an oxygen vacancy", "method": "Plane-wave PAW DFT in VASP 6.6.1, with the potentials In_d, Ga_d_GW, Zn, O and H, at 450 eV, in a periodic amorphous cell of about 72 metal atoms, made self-consistent at the one k-point (¼, ¼, ¼). Each run begins with a rough one in PBEsol, which in a charged cell gives a BRMIX warning, as it starts from neutral atoms. Every run is a single point at a structure that r²SCAN relaxed in our DFT code, in a cell that a learned potential had quenched. A defect's structure is a minimum from a search about one site. It needn't be the lowest there, nor its charge the stable one. The cell has one defect for about 100 O, and a uniform background cancels any charge. Its O are matched to the perfect film's by the least movement, which also names any vacant site, and a distance from the defect is from the nearest of that site and its H. The O K edge is the absorption of X-rays by one O's 1s electron, in the dipole approximation, as the mean of three polarisations. The cell is made self-consistent, without spin, with a whole 1s electron or half of one taken from that O and from the cell, in the meta-GGA r²SCAN or LAK. With that density held, the empty levels are found at four special k-points. A line's energy is its level, plus the cost in total energy of the whole hole in the same functional, plus one constant for each method, which puts crystalline ZnO's highest peak at 537.6 eV, the median of seven published spectra, which span 1.1 eV. Lines are Gaussians, 1 eV wide at half height, and there are no vibrations or excitations of a second electron. Everything is for 528 to 548 eV. The edge is where the cross-section first reaches 0.25 Mb, the mean energy is weighted by it, and a peak is a maximum that stands out by 3% of the highest. An initial-state shift is the depth of r²SCAN's 1s level with no hole, less the mean in the perfect cell. For that, the levels of the half of the atoms that lie furthest from the defect are aligned with the perfect cell's. The O is the hydroxyl's, or at a vacancy the one within 4 Å whose level the vacancy changes most, up or down. It's compared with the O at the same site of the perfect film. A film's spectrum would be the mean over all its O. The initial-state shifts aren't corrected for the charged defect's periodic images or background. In, Ga and Zn count as bonded to O within 2.65, 2.35 and 2.5 Å, and to H within 2.45, 2.2 and 2.25, and H to O within 1.3.", "film's_making": "The film is modelled by 7 cubic, periodic and stoichiometric cells of 162 atoms, with no surface and no hydrogen of their own. A learned potential cooled each from a melt, at 10 K/ps from 1,900 to 700 K, at no pressure. 1 more of this film's cells was dropped for beginning to crystallise. r²SCAN relaxed the cells to zero pressure, though a cube keeps a shear stress of about 1 GPa, and aged them: it put a vacancy (neutral, and +2) or a proton at each O, or a hydride beside each metal atom, relaxed, undid that and relaxed again, and kept any form that was over 0.04 eV lower with no O–O or metal–metal bond. A wider search can still find lower ones. A sputtered or ALD film isn't made so, and its structure may differ.", "known_errors": "At three sites in r²SCAN with a whole hole, a 3×3×3 mesh in place of the four k-points changed the cross-section by 1% on average, and moved the edge and peaks by at most 0.1 eV, though a faint peak can come or go. No larger cell was tried, and no second code has repeated a spectrum.", "lab_check": "Six measured peaks of crystalline β-Ga₂O₃, In₂O₃ and Mg(OH)₂ were compared with our nearest ones. On the scale that we had fixed beforehand, from the highest peaks of ZnO and MgO, r²SCAN's with a whole hole were 1.0 eV off on average, or 30% of the peaks' spacing, which misses our bar of 15%. That matched different peaks of MgO, so after seeing the spectra we set the scale here on ZnO alone. On it the miss is 0.5 eV (15%) with a whole hole in either functional, which is no fresh test. Half a hole does as well on the oxides, but gives no separate first peak in the hydroxide. The heights weren't checked, and we found no measured spectrum of a film like these or of a defect.", "series": "O K edges: oxygen vacancies in amorphous In–Ga–Zn oxide (In:Ga:Zn = 5:1:6)", "cell": {"name": "cell 5, site 148", "atoms_with_no_defect": "In30 Ga6 Zn36 O90", "side_Å": 12.78, "film's_density_g/cm³": 6.14}, "charge": "+2", "metals_about_the_vacant_site_in_the_perfect_film": "In2Zn2", "atoms_within_4_Å_of_the_defect_or_described_below,_by_their_numbers_in_this_cell,_xyz_in_Å": "the vacant site: 0.00 0.00 0.00; O 147: 1.38 0.35 0.97; Zn 68: 0.47 2.11 0.39; In 26: 1.94 -1.01 -0.48; Zn 38: 0.34 -0.49 2.48; In 19: -2.12 -0.37 -1.41; O 140: 0.49 2.30 -1.68; O 107: -0.75 0.07 -2.80; O 132: 0.90 -2.76 -0.49; O 148: -1.57 -0.15 2.52; O 151: 1.92 -0.45 -2.46; O 128: -3.20 0.43 0.17; O 91: -1.25 2.96 0.49; Ga 30: 0.93 1.05 -3.00; O 111: -2.03 -2.38 -1.14; O 122: 1.06 -2.32 2.44; Ga 31: 3.02 1.33 1.55; O 114: 2.15 2.92 0.77; O 152: 0.07 2.27 2.96; Ga 34: 0.73 -3.60 1.13; Zn 40: -2.98 2.18 1.11", "O": "atom 147", "is": "the most changed O within 4 Å", "neighbours_(and_how_many_O_each_metal_has)": "Ga at 2.00 Å (5 O), Zn at 2.01 Å (4 O), In at 2.06 Å (4 O), Zn at 2.06 Å (4 O)", "from_the_defect_Å": 1.72, "in_the_perfect_film": "Ga at 1.84 Å (5 O), Zn at 1.99 Å (5 O), Zn at 2.06 Å (5 O), In at 2.11 Å (5 O)", "moved_from_there_Å": 1.08, "initial-state_shift_in_r²SCAN_eV": 1.18, "of_which_the_change_from_the_perfect_film_eV": 0.99, "absorption_in_the_perfect_film": {"cross-section_in_Mb_at_every_0.5_eV_from_528_eV": {"r²SCAN, whole hole": "0.00 0.00 0.00 0.00 0.00 0.01 0.04 0.10 0.19 0.29 0.41 0.56 0.71 0.81 0.97 1.13 1.14 1.01 0.82 0.67 0.62 0.57 0.50 0.51 0.57 0.60 0.58 0.57 0.60 0.63 0.61 0.54 0.42 0.35 0.34 0.32 0.32 0.35 0.36 0.36 0.36", "r²SCAN, half a hole": "0.00 0.00 0.00 0.00 0.01 0.03 0.08 0.14 0.23 0.33 0.44 0.55 0.61 0.68 0.85 1.09 1.20 1.13 1.02 0.92 0.84 0.71 0.61 0.64 0.71 0.71 0.66 0.68 0.77 0.80 0.76 0.62 0.50 0.45 0.42 0.41 0.42 0.43 0.42 0.41 0.43", "LAK, whole hole": "0.00 0.00 0.00 0.00 0.00 0.01 0.05 0.12 0.20 0.29 0.41 0.56 0.68 0.78 0.96 1.10 1.09 0.96 0.78 0.63 0.60 0.56 0.48 0.48 0.55 0.58 0.56 0.54 0.57 0.61 0.59 0.52 0.41 0.35 0.33 0.31 0.31 0.34 0.36 0.35 0.36"}, "peaks_in_eV_(and_Mb)": {"r²SCAN, whole hole": "535.8 (1.16), 540.5 (0.60), 542.5 (0.63)", "r²SCAN, half a hole": "536.0 (1.20), 540.2 (0.72), 542.5 (0.80)", "LAK, whole hole": "535.7 (1.12), 540.5 (0.58), 542.6 (0.61)"}, "edge_eV": {"r²SCAN, whole hole": 532.32, "r²SCAN, half a hole": 532.12, "LAK, whole hole": 532.3}, "mean_energy_eV": {"r²SCAN, whole hole": 538.98, "r²SCAN, half a hole": 539.25, "LAK, whole hole": 538.96}}, "absorption_with_the_defect": {"cross-section_in_Mb_at_every_0.5_eV_from_528_eV": {"r²SCAN, whole hole": "0.00 0.00 0.00 0.00 0.00 0.01 0.06 0.20 0.29 0.33 0.44 0.60 0.78 1.02 1.21 1.33 1.20 0.96 0.90 0.91 0.78 0.63 0.47 0.38 0.37 0.36 0.38 0.40 0.38 0.35 0.32 0.29 0.28 0.29 0.32 0.35 0.36 0.39 0.38 0.39 0.40", "r²SCAN, half a hole": "0.00 0.00 0.00 0.00 0.00 0.02 0.08 0.19 0.32 0.43 0.49 0.56 0.71 0.87 1.04 1.28 1.35 1.28 1.31 1.26 1.11 0.86 0.62 0.53 0.48 0.47 0.50 0.52 0.48 0.43 0.37 0.35 0.34 0.36 0.38 0.39 0.42 0.42 0.43 0.43 0.43", "LAK, whole hole": "0.00 0.00 0.00 0.00 0.00 0.02 0.11 0.24 0.27 0.33 0.48 0.64 0.80 1.01 1.17 1.27 1.14 0.93 0.87 0.85 0.73 0.60 0.45 0.36 0.36 0.35 0.36 0.38 0.37 0.34 0.31 0.29 0.28 0.28 0.31 0.34 0.35 0.38 0.38 0.38 0.39"}, "peaks_in_eV_(and_Mb)": {"r²SCAN, whole hole": "535.5 (1.33), 541.4 (0.40)", "r²SCAN, half a hole": "535.9 (1.36), 541.4 (0.52)", "LAK, whole hole": "535.5 (1.27)"}, "edge_eV": {"r²SCAN, whole hole": 531.7, "r²SCAN, half a hole": 531.72, "LAK, whole hole": 531.55}, "mean_energy_eV": {"r²SCAN, whole hole": 538.36, "r²SCAN, half a hole": 538.57, "LAK, whole hole": 538.3}}, "change_from_the_perfect_film_eV": {"edge": {"r²SCAN, whole hole": -0.62, "r²SCAN, half a hole": -0.4, "LAK, whole hole": -0.75}, "mean energy": {"r²SCAN, whole hole": -0.62, "r²SCAN, half a hole": -0.69, "LAK, whole hole": -0.66}}, "run_times": ["r²SCAN ground state, with core levels and field gradients, in VASP, 2 runs (161 to 162 atoms): 504 to 607 s each on 16 vCPUs (Intel Xeon).", "r²SCAN single point with a core hole, and its absorption at that density, in VASP, 2 runs (161 to 162 atoms): 2,109 to 2,164 s each on 16 vCPUs (Intel Xeon).", "r²SCAN single point with half a core hole, and its absorption at that density, in VASP, 2 runs (161 to 162 atoms): 2,096 to 2,298 s each on 16 vCPUs (AMD EPYC, Intel Xeon).", "LAK single point with a core hole, and its absorption at that density, in VASP, 2 runs (161 to 162 atoms): 2,451 to 3,310 s each on 16 vCPUs (Intel Xeon).", "LAK ground state, with core levels and field gradients, in VASP, 2 runs (161 to 162 atoms): 728 to 930 s each on 16 vCPUs (AMD EPYC)."]}